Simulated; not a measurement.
{"formula": "SrLa2SnO", "space_group": "P4/mmm", "property": "orbital make-up of the electronic states", "method": {"name": "r²SCAN+rVV10, with Löwdin's projections of the states", "program": "our DFT code", "known_error": "In our tests on 61 crystals, our DFT code and VASP agreed within 0.05 eV on a centre and 1 point on a share nine times in ten, but another choice of orbitals often changes a share by 10 to 60% of itself, and typically moves a centre by 0.1 eV, or by 0.3 for an early metal's d and 0.7 for a metal's p."}, "notes": ["Our DFT code projects the states on free atoms' orbitals, made orthogonal by Löwdin's method, and our own script averages over energy, so counts and shares are approximate.", "A shell's centre is the mean energy of the middle 80% of its filled states, over all its element's atoms, and its marks are the means around their 10% and 90% points. Its count includes its share of the bonds, so a formally empty shell has one too.", "What a shell has below the lowest energy that is counted, as in the 2s bands of N, O and F, is left out, so its count can be short.", "Energies are from the Fermi level, and states are counted down to −12 eV, or −17 for Sn 5s. A shell may have gaps between its marks, so its centre is a mean and needn't be a level. Weight in a distant band can pull a mark far out, and the centre too.", "Densities of states are of both spins, and are converged to about 5%, except beside narrow peaks and in dips. Those at the Fermi level are averaged over about 0.1 eV, so beside a steep edge they take in its tail.", "The rest of the states lies in shells that aren't named, such as most elements' outer s, or in no orbital, as between the atoms. Most metals' empty p shells aren't projected on, so their neighbours' counts and shares take in part of that weight.", "The empty d shell of Sr is projected on for the shares, and not for the counts.", "The d shells of Sr and La are wide enough to take in part of the neighbours' states, so their weight in the filled states and at the Fermi level can be too high.", "The f shell of La is empty in the free atom, so its count is mixed in from other states, and its weight in the filled states and at the Fermi level depends much on the projection.", "These states are calculated without spin–orbit coupling, which would split Sn 5p."], "structure": {"cell": {"a": 5.035, "c": 5.105}, "sites": [["Sr", "1a", 0, 0, 0], ["La", "2e", 0, 0.5, 0.5], ["Sn", "1c", 0.5, 0.5, 0], ["O", "1b", 0, 0, 0.5]], "relaxed_in": "r²SCAN+rVV10", "starting_structure": "a calculated one from the Alexandria database"}, "values": {"filled_shells": {"La 5d": {"electrons_per_atom": 2.1, "centre_eV": -2.17, "lower_mark_eV": -6.4, "upper_mark_eV": -0.2}, "La 4f": {"electrons_per_atom": 0.2, "centre_eV": -2.41, "lower_mark_eV": -5.8, "upper_mark_eV": -0.1}, "Sn 5s": {"electrons_per_atom": 1.4, "centre_eV": -7.42, "lower_mark_eV": -7.7, "upper_mark_eV": -7.0}, "Sn 5p": {"electrons_per_atom": 3.3, "centre_eV": -2.15, "lower_mark_eV": -2.9, "upper_mark_eV": -1.5}, "O 2p": {"electrons_per_atom": 4.8, "centre_eV": -5.55, "lower_mark_eV": -6.3, "upper_mark_eV": -4.7}}, "states_at_the_fermi_level_per_eV_per_atom": 0.67, "mean_states_per_eV_per_atom_in_ranges_from_the_fermi_level": {"−1.5 to 0 eV": 0.3, "−0.3 to 0 eV": 0.6, "0 to 0.3 eV": 0.8, "0 to 1.5 eV": 1.19}, "shares_at_the_fermi_level_percent": {"La 5d": 63, "Sr 4d": 15, "La 4f": 10, "Sn 5p": 6, "O 2p": 1, "the rest": 4}, "states_at_the_fermi_level_per_eV_per_atom_of_its_element": {"Sr 4d": 0.51, "La 5d": 1.06, "La 4f": 0.17, "Sn 5s": 0.013, "Sn 5p": 0.21, "O 2p": 0.035}}, "ground_state": {"method": "r²SCAN+rVV10", "program": "our DFT code", "energy_above_hull_meV_per_atom": 65, "magnetic_order": "none"}, "notes_on_the_results": {"notes": ["Within 1.5 eV of the Fermi level the density of states, per eV and atom and averaged over about 0.1 eV, is highest (2.26) at the upper end of that range. Within 1.5 eV of the Fermi level it is lowest (0.074) at −1.20 eV."]}, "run_times": {"this_property": ["Our DFT code, r²SCAN+rVV10 single point with density of states, 2 runs (5 atoms, 7×7×7 k-mesh, 13×13×13 k-mesh for the density of states): 24 to 35 s each on 4 vCPUs (AMD EPYC).", "Of these, the runs added for the analysis of the shells (methods run: r²SCAN+rVV10) used 2.3 vCPU-minutes.", "Of these, the runs added for the analysis of the Fermi level (methods run: r²SCAN+rVV10) used 96 vCPU-seconds.", "A calculation may also rest on runs that weren't added for it."]}}